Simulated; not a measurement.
{"formula": "CuFe(PO4)2", "space_group": "P1", "property": "electric field gradients and quadrupole couplings", "method": {"name": "r²SCAN+U (U = 3 eV on Cu and 2.5 eV on Fe)", "program": "dft", "known_error": "In our tests on 74 crystals, none a known magnet or with a U, 83 quadrupole couplings lay typically 10% from the measured ones, but small ones can be far off, and in four salts with nearly degenerate d orbitals Fe's Mössbauer splittings were mostly 1.6 to 3 times too large."}, "notes": ["The gradients are for atoms at rest. Vzz is the tensor's principal value of largest size. A coupling is the size of eQVzz/h, for the isotope's tabulated quadrupole moment Q (Stone, IAEA, INDC(NDS)-0833, 2021). A site's number counts its element's sites in the structure's order.", "The gradients are those of the magnetic state, whose order, uneven filling of the orbitals or slight distortion can give a site a gradient or an asymmetry that the structure's symmetry forbids. Where it makes a site's atoms differ, the largest is given. An NQR line leaves out the hyperfine field of that order, which would split it.", "The remaining notes are on the crystal's structure and ground state.", "r²SCAN+U can choose the wrong magnetic order, or give one to a crystal that really has none.", "With a U, an order of the d orbitals can distort a crystal far more than it really does."], "caution": "Some of these results are doubtful; see the notes after them.", "structure": {"cell": {"a": 8.215, "b": 8.319, "c": 8.465, "alpha": 117.88, "beta": 91.78, "gamma": 118.67}, "sites": [["Cu", "1a", 0, 0, 0], ["Cu", "1a", 0.1416, 0.7201, 0.8714], ["Cu", "1a", 0.6399, 0.7144, 0.3576], ["Fe", "1a", 0.2837, 0.4259, 0.7144], ["Fe", "1a", 0.5014, 0.0076, 0.4988], ["Fe", "1a", 0.7827, 0.4262, 0.2215], ["P", "1a", 0.0819, 0.9249, 0.3249], ["P", "1a", 0.1987, 0.5014, 0.3867], ["P", "1a", 0.3861, 0.2019, 0.9041], ["P", "1a", 0.597, 0.9285, 0.1045], ["P", "1a", 0.6927, 0.5057, 0.6153], ["P", "1a", 0.8967, 0.2292, 0.8187], ["O", "1a", 0.0257, 0.5265, 0.3747], ["O", "1a", 0.0377, 0.8711, 0.1226], ["O", "1a", 0.0397, 0.4051, 0.7846], ["O", "1a", 0.1205, 0.1415, 0.4806], ["O", "1a", 0.1574, 0.2856, 0.2295], ["O", "1a", 0.2421, 0.5518, 0.5882], ["O", "1a", 0.2445, 0.0279, 0.9413], ["O", "1a", 0.2528, 0.9039, 0.3518], ["O", "1a", 0.2937, 0.3197, 0.8828], ["O", "1a", 0.3862, 0.7438, 0.9569], ["O", "1a", 0.3879, 0.681, 0.3865], ["O", "1a", 0.4367, 0.0946, 0.733], ["O", "1a", 0.5365, 0.5068, 0.7063], ["O", "1a", 0.5649, 0.3979, 0.0838], ["O", "1a", 0.6148, 0.1449, 0.1774], ["O", "1a", 0.6199, 0.902, 0.2713], ["O", "1a", 0.6689, 0.5338, 0.45], ["O", "1a", 0.678, 0.2931, 0.5475], ["O", "1a", 0.7189, 0.0335, 0.6417], ["O", "1a", 0.7423, 0.9166, 0.0015], ["O", "1a", 0.8541, 0.3388, 0.9949], ["O", "1a", 0.8923, 0.7468, 0.3284], ["O", "1a", 0.9011, 0.6931, 0.7659], ["O", "1a", 0.9861, 0.1017, 0.8292]], "relaxed_in": "r²SCAN+U (U = 3 eV on Cu and 2.5 eV on Fe)", "starting_structure": "a calculated one from the Alexandria database"}, "values": {"sites": {"Cu1": {"Vzz_1e21_V_per_m2": 2.06, "asymmetry": 0.39, "Vzz_axis": "towards a neighbouring O", "isotope": "63Cu", "quadrupole_coupling_size_MHz": 10.9, "highest_NQR_line_MHz": 5.61}, "Cu2": {"Vzz_1e21_V_per_m2": -21.4, "asymmetry": 0.27, "Vzz_axis": "at 86° to its shortest bond (to O)", "isotope": "63Cu", "quadrupole_coupling_size_MHz": 114, "highest_NQR_line_MHz": 57.7}, "Cu3": {"Vzz_1e21_V_per_m2": -22.3, "asymmetry": 0.5, "Vzz_axis": "at 87° to its shortest bond (to O)", "isotope": "63Cu", "quadrupole_coupling_size_MHz": 119, "highest_NQR_line_MHz": 61.7}, "Fe1": {"Vzz_1e21_V_per_m2": -2.76, "asymmetry": 0.69}, "Fe2": {"Vzz_1e21_V_per_m2": 3.79, "asymmetry": 0.96}, "Fe3": {"Vzz_1e21_V_per_m2": 2.11, "asymmetry": 0.8}, "P1": {"Vzz_1e21_V_per_m2": 1.74, "asymmetry": 0.73}, "P2": {"Vzz_1e21_V_per_m2": -1.92, "asymmetry": 0.65}, "P3": {"Vzz_1e21_V_per_m2": -1.81, "asymmetry": 0.98}, "P4": {"Vzz_1e21_V_per_m2": 1.02, "asymmetry": 0.76}, "P5": {"Vzz_1e21_V_per_m2": -0.98, "asymmetry": 0.64}, "P6": {"Vzz_1e21_V_per_m2": 2.65, "asymmetry": 0.79}, "O1": {"Vzz_1e21_V_per_m2": 10.1, "asymmetry": 0.62, "isotope": "17O", "quadrupole_coupling_size_MHz": 6.26, "highest_NQR_line_MHz": 1.76}, "O2": {"Vzz_1e21_V_per_m2": -9.99, "asymmetry": 0.96, "isotope": "17O", "quadrupole_coupling_size_MHz": 6.18, "highest_NQR_line_MHz": 1.65}, "O3": {"Vzz_1e21_V_per_m2": 9.45, "asymmetry": 0.93, "isotope": "17O", "quadrupole_coupling_size_MHz": 5.85, "highest_NQR_line_MHz": 1.57}, "O4": {"Vzz_1e21_V_per_m2": 9.95, "asymmetry": 0.14, "isotope": "17O", "quadrupole_coupling_size_MHz": 6.16, "highest_NQR_line_MHz": 1.84}, "O5": {"Vzz_1e21_V_per_m2": 11.4, "asymmetry": 0.35, "isotope": "17O", "quadrupole_coupling_size_MHz": 7.09, "highest_NQR_line_MHz": 2.08}, "O6": {"Vzz_1e21_V_per_m2": -8.98, "asymmetry": 0.92, "isotope": "17O", "quadrupole_coupling_size_MHz": 5.56, "highest_NQR_line_MHz": 1.49}, "O7": {"Vzz_1e21_V_per_m2": -10.5, "asymmetry": 0.82, "isotope": "17O", "quadrupole_coupling_size_MHz": 6.47, "highest_NQR_line_MHz": 1.76}, "O8": {"Vzz_1e21_V_per_m2": 10.1, "asymmetry": 0.14, "isotope": "17O", "quadrupole_coupling_size_MHz": 6.24, "highest_NQR_line_MHz": 1.86}, "O9": {"Vzz_1e21_V_per_m2": -8.95, "asymmetry": 0.4, "isotope": "17O", "quadrupole_coupling_size_MHz": 5.54, "highest_NQR_line_MHz": 1.61}, "O10": {"Vzz_1e21_V_per_m2": 9.48, "asymmetry": 0.98, "isotope": "17O", "quadrupole_coupling_size_MHz": 5.87, "highest_NQR_line_MHz": 1.56}, "O11": {"Vzz_1e21_V_per_m2": -9.88, "asymmetry": 0.96, "isotope": "17O", "quadrupole_coupling_size_MHz": 6.12, "highest_NQR_line_MHz": 1.63}, "O12": {"Vzz_1e21_V_per_m2": 10.3, "asymmetry": 0.16, "isotope": "17O", "quadrupole_coupling_size_MHz": 6.39, "highest_NQR_line_MHz": 1.91}, "O13": {"Vzz_1e21_V_per_m2": 10.2, "asymmetry": 0.09, "isotope": "17O", "quadrupole_coupling_size_MHz": 6.34, "highest_NQR_line_MHz": 1.9}, "O14": {"Vzz_1e21_V_per_m2": -8.74, "asymmetry": 1.0, "isotope": "17O", "quadrupole_coupling_size_MHz": 5.41, "highest_NQR_line_MHz": 1.43}, "O15": {"Vzz_1e21_V_per_m2": 9.7, "asymmetry": 0.5, "isotope": "17O", "quadrupole_coupling_size_MHz": 6.0, "highest_NQR_line_MHz": 1.72}, "O16": {"Vzz_1e21_V_per_m2": 9.71, "asymmetry": 0.8, "isotope": "17O", "quadrupole_coupling_size_MHz": 6.01, "highest_NQR_line_MHz": 1.64}, "O17": {"Vzz_1e21_V_per_m2": 9.66, "asymmetry": 0.78, "isotope": "17O", "quadrupole_coupling_size_MHz": 5.98, "highest_NQR_line_MHz": 1.64}, "O18": {"Vzz_1e21_V_per_m2": 9.72, "asymmetry": 0.29, "isotope": "17O", "quadrupole_coupling_size_MHz": 6.02, "highest_NQR_line_MHz": 1.78}, "O19": {"Vzz_1e21_V_per_m2": 8.47, "asymmetry": 0.96, "isotope": "17O", "quadrupole_coupling_size_MHz": 5.24, "highest_NQR_line_MHz": 1.4}, "O20": {"Vzz_1e21_V_per_m2": 11.2, "asymmetry": 0.25, "isotope": "17O", "quadrupole_coupling_size_MHz": 6.9, "highest_NQR_line_MHz": 2.05}, "O21": {"Vzz_1e21_V_per_m2": 10.5, "asymmetry": 0.06, "isotope": "17O", "quadrupole_coupling_size_MHz": 6.47, "highest_NQR_line_MHz": 1.94}, "O22": {"Vzz_1e21_V_per_m2": -10.2, "asymmetry": 0.73, "isotope": "17O", "quadrupole_coupling_size_MHz": 6.33, "highest_NQR_line_MHz": 1.75}, "O23": {"Vzz_1e21_V_per_m2": -10.6, "asymmetry": 0.72, "isotope": "17O", "quadrupole_coupling_size_MHz": 6.59, "highest_NQR_line_MHz": 1.83}, "O24": {"Vzz_1e21_V_per_m2": -11.0, "asymmetry": 0.38, "isotope": "17O", "quadrupole_coupling_size_MHz": 6.81, "highest_NQR_line_MHz": 1.99}}}, "ground_state": {"method": "r²SCAN+U", "program": "dft", "energy_above_hull_meV_per_atom": 113, "magnetic_order": "ferrimagnetic", "kind_of_order_is_decided_in_this_method": false}, "notes_on_the_results": {"notes": ["By Löwdin's projections, Cu1's d orbitals hold 8.94 electrons, and dxy + dx²−y² − (dxz + dyz)/2 − dz² is +0.01, with z along the axis of Vzz; Cu2's d orbitals hold 9.20 electrons, and dxy + dx²−y² − (dxz + dyz)/2 − dz² is −0.72, with z along the axis of Vzz; Cu3's d orbitals hold 9.20 electrons, and dxy + dx²−y² − (dxz + dyz)/2 − dz² is −0.69, with z along the axis of Vzz. These counts move charge from anions to cations, so they compare only between sites with like neighbours, and to about 0.03 electron. A positive imbalance makes Vzz more positive, but uneven p orbitals, which aren't counted, often outweigh it.", "At Fe1, Fe2, Fe3, P1, P2, P3, P4, P5, P6, O1, O2, O3, O4, O5, O6, O7, O8, O9, O10, O11, O12, O13, O14, O15, O16, O17, O18, O19, O20, O21, O22, O23 and O24, a coarser mesh of k-points may change the gradient by up to a quarter, or by 0.04 × 10²¹ V/m² where it is small.", "Where the asymmetry is near 1, Vzz's sign and axis say little.", "The remaining notes are on the crystal's structure and ground state.", "The crystal's relaxation moved far from the starting structure.", "The crystal's relaxation began in space group R3 with 36 atoms in the primitive cell, and didn't keep that symmetry.", "Another structure of this formula, one from Alexandria in space group P2_1/m, lies 22 meV per atom below the crystal.", "The magnetic order is undecided, since the lowest states are too close to rank with confidence.", "The electrons with a U may settle in several states, and this is the lowest that a search found in this cell.", "The ground state's Fermi level lies about 0.3 eV below a gap of about 0.5 eV, with 1 hole between them for every 36 atoms.", "The crystal comes out as a metal with its U, which suits insulators: a U favours moments, and an order of charges or orbitals that would open a gap can be missed."]}, "run_times": {"this_property": ["r²SCAN+U single point with electric field gradients, 2 runs (36 atoms, spin-polarised): 3.5 min (5×5×5 k-mesh) and 22 min (252 k-points) on 16 vCPUs (AMD EPYC).", "r²SCAN+U single point (36 atoms, 6×6×6 k-mesh, spin-polarised): 13 min on 16 vCPUs (AMD EPYC).", "Together these used 10 vCPU-hours."]}}